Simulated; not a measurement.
{"formula": "CsRbFeBr4", "space_group": "P-1", "property": "refractive index and optical absorption", "method": {"name": "r²SCAN+U+rVV10 by independent particles, moved to HSE06's gap, without excitons, local fields, phonons or spin–orbit coupling", "program": "dft", "known_error": "We have no test on magnets, and in our tests on 54 other crystals with direct gaps over 1.2 eV, it missed the refractive index measured below the gap by 3% on average."}, "notes": ["In a magnet one shift for all transitions is crude, and those within an ion's own shell, which colour many such crystals, are missing.", "The onsets share the error of HSE06's gap. In our tests on 44 magnetic insulators of 3d metals, HSE06 missed the measured gap, mostly an edge of absorption, by 0.7 eV on average, and was usually too wide.", "The remaining notes are on the crystal's structure and ground state.", "In our tests on five chlorides and bromides, the gap in r²SCAN with a U was up to 1.5 eV too narrow.", "r²SCAN+U+rVV10 can choose the wrong magnetic order, or give one to a crystal that really has none.", "With a U, an order of the d orbitals can distort a crystal far more than it really does."], "caution": "Some of these results are doubtful; see the notes after them.", "values": {"refractive_index_at_long_wavelengths": 1.73, "electronic_permittivity": 3.0, "refractive_index_at_589_nm": 1.76, "refractive_index_at_589_nm_by_polarisation": {"at 40° from b": 1.76, "at 49° from a": 1.76, "at 47° from a": 1.77}, "birefringence_at_long_wavelengths": 0.015, "birefringence_at_589_nm": 0.016, "abbe_number": 30, "onset_of_direct_absorption_at_1_per_μm_eV": 3.8, "onset_above_band_gap_eV": 0.23, "onset_of_direct_absorption_at_10_per_μm_eV": 4.89, "direct_absorption_at_589_nm_per_μm": 0, "efficiency_of_an_ideal_solar_cell_0.5_μm_thick_by_direct_absorption_percent": 0.3}, "structure": {"cell": {"a": 6.861, "b": 7.57, "c": 10.039, "alpha": 90.29, "beta": 106.86, "gamma": 90.38}, "sites": [["Cs", "2i", 0.2339, 0.2484, 0.4049], ["Rb", "2i", 0.3349, 0.7447, 0.0312], ["Fe", "2i", 0.1051, 0.247, 0.7818], ["Br", "2i", 0.1845, 0.2493, 0.0391], ["Br", "2i", 0.2523, 0.7472, 0.3515], ["Br", "2i", 0.272, 0.5101, 0.7227], ["Br", "2i", 0.2788, 0.988, 0.728]], "relaxed_in": "r²SCAN+U+rVV10 (U = 2.5 eV on Fe)", "starting_structure": "a calculated one from the Alexandria database"}, "ground_state": {"method": "r²SCAN+U+rVV10", "program": "dft", "energy_above_hull_meV_per_atom": 21, "magnetic_order": "antiferromagnetic"}, "notes_on_the_results": {"notes": ["Every transition is moved up by 0.69 eV, which makes the least direct gap 3.58 eV, as in HSE06. That is also its band gap, to within 0.02 eV.", "The transition across r²SCAN+U+rVV10's least direct gap is forbidden or nearly so: its Kane energy 2|p|²/m is under 0.01 eV. The first transition at that point whose mean Kane energy is 1 eV or more lies 2.66 eV higher.", "Some polarisation reaches 1 per μm at 3.78 eV, but from 4.07 to 4.26 eV none does, and only at 4.56 eV do they all. The first polarisation lies at 38° from c and the last at 50° from c, 12° apart. In between, the strongest absorption falls back to 0.00 per μm, at 4.16 eV.", "Up to 11 eV, the mean ε₂, smoothed by 0.1 eV, has peaks of 0.25 at 3.9 eV and 3.9 at 8.6 eV.", "A weaker band lies below the main absorption, and the onset at 1 per μm may be either's.", "The remaining notes are on the crystal's structure and ground state.", "The crystal's relaxation began in space group P2_1/m with 14 atoms in the primitive cell, and didn't keep that symmetry."]}, "run_times": {"this_property": ["HSE06 single point with band energies (28 atoms, 8 k-points, bands at 4 k-points, spin-polarised): 64 s on 32 vCPUs (Intel Xeon).", "r²SCAN+U+rVV10 single point with independent-particle optics (28 atoms, 45 k-points, 313 bands, k·p interpolation between the k-points, spin-polarised): 4.9 min on 16 vCPUs (Intel Xeon).", "r²SCAN+U+rVV10 single point with independent-particle optics (28 atoms, 45 k-points, 1 k-point for the optics, 87 empty bands, spin-polarised): 2.9 min on 16 vCPUs (Intel Xeon).", "Together these used 2.6 vCPU-hours."]}}